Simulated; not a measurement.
{"formula": "Rb2SiF6", "space_group": "Fm-3m", "property": "Seebeck coefficient against doping and temperature", "of": {"carriers": "electrons"}, "method": {"name": "Boltzmann equation at a constant relaxation time, on r²SCAN's bands with spin–orbit coupling", "program": "The DFT code and BoltzTraP2 26.3.1", "known_error": "In our only tests with gaps over 1 eV in r²SCAN, on three oxides and TiCoSb, whose gaps reach 2.2 eV, it fell short of all 14 measured coefficients, typically by a third."}, "notes": ["BoltzTraP2 interpolated the bands from 37 k-points that symmetry leaves distinct, and misses further points near the edges by about 1 meV.", "Each mass is that of one parabolic band with as many electrons and the same conductivity or Seebeck coefficient.", "While one sign of carrier conducts, the coefficient depends on how the relaxation time changes with energy, and not on its length. The second set of values has scattering in proportion to the density of states, which in doped crystals missed measurements by more, nearly always falling short, and sometimes had the wrong sign.", "The highest power factor is sought among the dopings of 10¹⁷ to 10²¹ per cm³ that give the coefficient the carriers' own sign, and leave the Fermi level within 0.5 eV of the gap.", "Doping only moves the Fermi level in the static crystal's bands, which is crude at 10²¹ per cm³. Phonon drag and polarons are left out, and whether the crystal can be so doped or so heated isn't calculated.", "The remaining notes are on the crystal's structure and ground state.", "The gap of a halide in r²SCAN is typically 25 to 35% too narrow, by our tests."], "caution": "Some of these results are doubtful; see the notes after them.", "structure": {"cell": {"a": 8.406}, "sites": [["Rb", "8c", 0.25, 0.25, 0.25], ["Si", "4a", 0, 0, 0], ["F", "24e", 0.202, 0, 0]], "relaxed_in": "r²SCAN", "starting_structure": "a calculated one from the Materials Project"}, "values": {"net_doping_per_cm3": [1e+18, 1e+19, 1e+20, 1e+21], "seebeck_coefficient_microvolt_per_K": {"300 K": [-414, -222, -73, null], "600 K": [-504, -308, -131, null], "900 K": [-557, -360, -174, null]}, "seebeck_coefficient_with_scattering_by_density_of_states_microvolt_per_K": {"300 K": [-366, -180, -49, null], "600 K": [-456, -262, -96, null], "900 K": [-509, -313, -133, null]}, "conductivity_over_relaxation_time_1e18_per_ohm_m_s": {"300 K": [0.052, 0.52, 5.1, null], "600 K": [0.051, 0.51, 5.0, null], "900 K": [0.05, 0.5, 4.9, null]}, "fermi_level_above_the_conduction_band_bottom_eV": {"300 K": [-0.06, 0.01, 0.14, null], "600 K": [-0.17, -0.05, 0.12, null], "900 K": [-0.31, -0.12, 0.1, null]}, "conductivity_mass_in_electron_masses": {"300 K": [0.54, 0.55, 0.56, null], "600 K": [0.55, 0.55, 0.56, null], "900 K": [0.56, 0.56, 0.57, null]}, "seebeck_mass_in_electron_masses": {"300 K": [0.54, 0.54, 0.54, null], "600 K": [0.54, 0.54, 0.54, null], "900 K": [0.54, 0.54, 0.55, null]}, "highest_power_factor_over_relaxation_time_1e10_W_per_m_K2_s": {"300 K": 3.1, "600 K": 8.6, "900 K": 16}, "doping_at_that_power_factor_per_cm3": {"300 K": 4e+19, "600 K": 1e+20, "900 K": 2e+20}, "seebeck_coefficient_at_that_power_factor_microvolt_per_K": {"300 K": -130, "600 K": -131, "900 K": -134}, "gap_of_these_bands_eV": 8.27}, "ground_state": {"method": "r²SCAN", "program": "dft", "energy_above_hull_meV_per_atom": 0, "magnetic_order": "none"}, "notes_on_the_results": {"notes": ["The bands have a gap of 8.27 eV, against a gap of 8.28 eV without spin–orbit coupling.", "Within 0.3 eV of their bottom, the conduction bands have minima at Γ (one valley).", "A null Seebeck coefficient at one doping is where the Fermi level would lie over 0.5 eV beyond the gap, which wasn't calculated."]}, "run_times": {"this_property": ["r²SCAN+SOC single point with band energies, 2 runs (9 atoms, 4×4×4 k-mesh): 13 s (bands at 20 k-points) and 21 s (bands at 7 k-points) on 4 vCPUs.", "r²SCAN+SOC single point with band energies (9 atoms, 4×4×4 k-mesh, bands at 38 k-points): 7 s on 16 vCPUs (AMD EPYC).", "BoltzTraP2, band interpolation and Boltzmann transport (9 atoms, 10 bands, 37 irreducible k-points): 6 s on 4 vCPUs (Intel Xeon).", "BoltzTraP2, band interpolation and search for valleys (9 atoms, 10 bands, 37 irreducible k-points): 3 s on 4 vCPUs (Intel Xeon).", "Together these used 4.7 vCPU-minutes."]}}